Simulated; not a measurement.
{"formula": "Pb4IF7", "space_group": "Cmcm", "property": "relaxed structure and formation energy", "method": {"name": "r²SCAN", "program": "dft", "known_error": "On oxides and halides in our tests, it missed measured formation enthalpies by 0.07 eV per atom and volumes by 1% on average. Its competing phases and elements may have used any of our builds. Put on one zero, their energies agreed within 0.13 meV per atom in nine of ten, but about one magnetic run in fifty ended in another state."}, "notes": ["The values with spin–orbit coupling rest on a further run, with no atom moved. All the others leave it out. In our tests on four compounds of Pb, formation energies lay 0.12 eV per atom below measured enthalpies on average without the coupling, and 0.03 below with it.", "The hull is built from a list of measured and predicted phases of these elements, in the same method. Most of those were relaxed by a learned potential and then loosely by DFT, which in a few left the potential's cell as it was.", "Without spin–orbit coupling, which lowers free atoms of Tl, Pb, Bi and Po, the cohesive energy is too high.", "A label such as Pb1 counts that element's sites, in the structure's order.", "The formation energy is relative to fcc Pb, solid I₂ and F₂ molecules.", "Our list of phases has no other structure of this formula, so none was compared.", "Without spin–orbit coupling, the gap in r²SCAN of a halide of Tl or Pb is typically about 10% too narrow.", "With spin–orbit coupling a gap in r²SCAN is usually too narrow, so it needn't be nearer the real one than the gap without."], "caution": "Some of these results are doubtful; see the notes after them.", "values": {"formation_energy_eV_per_atom": -2.341, "energy_above_hull_meV_per_atom": 2, "cohesive_energy_eV_per_atom": 3.9, "band_gap_eV": 3.44, "gap_is_direct": false, "least_direct_gap_eV": 3.76, "density_g_per_cm3": 7.9, "volume_Å3_per_atom": 19.07, "magnetic_order": "none", "formation_energy_with_spin_orbit_eV_per_atom": -2.217, "band_gap_with_spin_orbit_eV": 2.95, "least_direct_gap_with_spin_orbit_eV": 3.12, "dimensions_of_bonding": 3, "is_polar": false, "nearest_neighbours_Å": {"Pb–F": 2.26, "Pb–I": 3.56}, "neighbours": {"Pb1": "11 F at 2.53 to 3.03 Å", "Pb2": "8 F (4 at 2.51 and 4 at 2.65 Å) [PbF₈ cube; 2 more F at 3.05 Å]", "Pb3": "4 F at 2.39 Å and 4 I (2 at 3.56 and 2 at 3.60 Å) [PbF₄I₄ square antiprism]", "Pb4": "5 F (1 at 2.26 and 4 at 2.43 Å), 2 Pb at 3.84 Å and 4 I (2 at 3.88 and 2 at 3.90 Å)", "I": "8 Pb at 3.56 to 3.90 Å", "F1": "6 Pb (1 at 2.26, 1 at 2.69 and 4 at 3.03 to 3.05 Å, the nearest two 180° apart)", "F2": "4 Pb (2 at 2.51 and 2 at 2.53 Å)", "F3": "4 Pb at 2.39 to 2.83 Å"}, "shortest_distances_of_other_pairs_Å": {"Pb–Pb": 3.8}, "lowest_mixture_of_other_formulas": [{"formula": "Pb3IF5", "space_group": "P4_2/mnm", "share_of_atoms": 0.75, "formation_energy_eV_per_atom": -2.272, "structure_is_by_analogy": true}, {"formula": "PbF2", "space_group": "Fm-3m", "share_of_atoms": 0.25, "formation_energy_eV_per_atom": -2.557, "structure_is_from": "the Materials Project"}], "energy_above_that_mixture_meV_per_atom": 2}, "structure": {"cell": {"a": 6.093, "b": 24.964, "c": 6.018}, "sites": [["Pb", "4c", 0, 0.0465, 0.25], ["Pb", "4c", 0, 0.4414, 0.25], ["Pb", "4c", 0, 0.6737, 0.25], ["Pb", "4c", 0, 0.848, 0.25], ["I", "4c", 0, 0.2502, 0.25], ["F", "4c", 0, 0.9387, 0.25], ["F", "8e", 0.2744, 0, 0], ["F", "16h", 0.2327, 0.3795, 0.5197]], "relaxed_in": "r²SCAN", "before_relaxation": {"source": "a calculated one from the Materials Project", "space_group": "Cmcm", "cell": {"a": 6.166, "b": 25.432, "c": 6.079}, "sites": [["Pb", "4c", 0, 0.047, 0.25], ["Pb", "4c", 0, 0.4411, 0.25], ["Pb", "4c", 0, 0.6747, 0.25], ["Pb", "4c", 0, 0.8474, 0.25], ["I", "4c", 0, 0.2498, 0.25], ["F", "4c", 0, 0.9373, 0.25], ["F", "8e", 0.2727, 0, 0], ["F", "16h", 0.2314, 0.3785, 0.5186]]}}, "notes_on_the_results": {"notes": ["A learned potential took the relaxation's first steps, and DFT finished it. Its relaxation looked for no distortion of lower symmetry, except any that an order of spins or orbitals brings. A separate calculation of its harmonic phonons, in the same method, gave an imaginary mode. That may mean that the crystal would distort at 0 K. These values are for the structure as given.", "Through its 0 to 4 I and 4 to 11 F, each Pb shares faces with 0 to 7 Pb, edges with 6 to 12 Pb, and corners with 0 to 9 Pb.", "The relaxed crystal is itself among the listed phases, one from the Materials Project, and the Materials Project or the COD lists a sample in its space group.", "No moments survive from a start with parallel spins.", "The band gap is indirect, from the zone-boundary point k = (0.5, 0.5, 0.5) to the zone-boundary point k = (0, 1, 0). The least direct gap lies at the zone-boundary point k = (0, 1, 0). Here k is in the reciprocal axes of the conventional cell."]}, "run_times": {"relaxation_and_ground_state": ["r²SCAN single point, 2 runs (24 atoms): 16 s (24 k-points) and 28 s (20 k-points, spin-polarised) on 4 vCPUs (AMD EPYC).", "r²SCAN relaxation, 2 runs (24 atoms): 12 s (100 k-points, 2 steps) and 22 s (20 k-points, 8 steps) on 16 vCPUs (AMD EPYC).", "r²SCAN single point with band energies (24 atoms, 20 k-points, bands at 45 k-points): 12 s on 16 vCPUs (AMD EPYC).", "r²SCAN single point with band energies, 2 runs (24 atoms, 20 k-points): 16 s (bands at 7 k-points) and 22 s (bands at 15 k-points) on 4 vCPUs (AMD EPYC).", "r²SCAN+SOC single point with band energies, 2 runs (24 atoms, 24 k-points): 25 s (bands at 11 k-points) and 36 s (with a search for the band edges over many further k-points) on 16 vCPUs (AMD EPYC).", "Together these used 34 vCPU-minutes."]}}